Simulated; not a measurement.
{"formula": "AgGaO2", "space_group": "R-3m", "property": "point defect", "of": {"defect": "Si on Ga's site"}, "method": {"name": "HSE06 supercell at one k-point, with the atoms relaxed from where r²SCAN left them after a search in PBEsol, and corrected for its size, with r²SCAN's changes of energy in a larger supercell of 140 atoms", "program": "VASP 6.6.1, with our DFT code for the band gap and the permittivities, and pydefect 0.10.1 for the correction", "known_error": "Twenty donors' levels were 0.13 eV from measured ones on average, but the eight deeper than 0.1 eV were 0.3 off and the worst 1.2; those tests had no larger supercell and no relaxation in the hybrid."}, "notes": ["Charges from +1 to −1 were calculated, in a supercell of 72 atoms whose images lie 9.7 Å apart. There, at one mean-value k-point, away from Γ, VASP relaxed ten defect structures with PBEsol, and then, with r²SCAN, the best at each charge that the defect held. A relaxation stops, often at its first step in the second functional, once it is predicted to gain under 4 meV more in the first or 8 meV in the second, and that gain is counted. One that runs out of steps may have up to 50 meV left. The size correction (after Kumagai and Oba) uses a static permittivity of 8.3 to 11.8 by axis.", "Only the nearest neighbours are listed, so longer bonds may be left out.", "A shallow level's depth isn't the hybrid's own, since the model takes its mass and permittivity from the study in r²SCAN.", "The remaining notes are on the crystal's structure and ground state.", "r²SCAN puts Cu's and Ag's filled d levels too high, so such a compound's gap is typically 0.8 to 1.5 eV too narrow, and can close."], "caution": "Some of these results are doubtful; see the notes after them.", "values": {"host_band_gap_eV": 2.02, "stable_charges": [1, 0], "further_charges_may_be_stable": true, "transition_levels": [{"charges": "+1/0", "above_valence_band_eV": 1.98, "below_conduction_band_eV": 0.04, "kind": "shallow donor"}]}, "structure": {"cell": {"a": 2.984, "c": 18.626}, "sites": [["Ag", "3a", 0, 0, 0], ["Ga", "3b", 0, 0, 0.5], ["O", "6c", 0, 0, 0.1128]], "relaxed_in": "r²SCAN", "starting_structure": "a calculated one from the Open Quantum Materials Database"}, "ground_state": {"method": "r²SCAN", "program": "our DFT code", "energy_above_hull_meV_per_atom": 0, "magnetic_order": "none"}, "notes_on_the_results": {"notes": ["VASP then relaxed the perfect cell and two of the defect's structures in HSE06, on the same lattice. The perfect cell's atoms hardly moved. The valence-band top is the perfect cell's highest level, moved by r²SCAN's step from its k-point to the true top, and the gap of 2.0 eV is HSE06's by our DFT code.", "With r²SCAN, VASP also relaxed the states that are stable or nearly so in a larger supercell, of 140 atoms whose images lie 12.9 Å apart, and corrected them likewise. That changed their energies by −0.01 eV at +1. HSE06 wasn't run in that cell, and its energies at those charges are given the same changes.", "As the Fermi level rises through the gap, the defect's charge goes from +1 to 0. (+1/0) is shallow: no deeper state of its electron was found, and a hydrogen-like model with a calculated band mass of 0.36 free-electron masses binds it by roughly 0.044 eV. No negative state was found to be stable in the gap.", "Counting from the valence-band top, the study from r²SCAN's energies, in the same gap, has (+1/0) shallow, about 0.044 eV from the conduction-band bottom by a hydrogen-like model.", "At a charge of +1, it has 6 O at 1.82 Å, where Ga had 6 O at 1.99 Å.", "In HSE06 some of the charge is in a band at a charge of 0, so that state is left out.", "The defect's own relaxation in HSE06 gained 0.01 eV at +1.", "At a charge of −1 the extra electrons spread widely from each of the search's usual starting structures that settled in PBEsol, whose conduction band lies too low. So four distorted starting structures were relaxed again at a k-point where that band lies 0.62 eV higher. None gave a settled structure with those electrons localised in the gap. A DX centre isn't ruled out.", "These further numbers aren't settled. A state at a charge of 0 isn't counted, since some of the charge is in a band. If it is counted, then by HSE06's own states, at +1 and 0, (+1/0) lies 0.64 eV inside the conduction band. The energy of so spread an electron depends on the cell. At its one k-point, the perfect crystal's lowest empty level lies 1.01 eV above the conduction-band bottom, and the electron gains up to 0.15 eV by exchange with itself."]}, "run_times": {"this_property": ["Our DFT code, r²SCAN single point (4 atoms, 256 k-points): 5 s on 4 vCPUs (AMD EPYC).", "Our DFT code, HSE06 single point with band energies (4 atoms, 432 k-points, bands at 1 k-point): 19 s on 16 vCPUs (AMD EPYC).", "Our DFT code, r²SCAN single point with band energies (4 atoms, 400 k-points, bands at 4 k-points): 6 s on 4 vCPUs (AMD EPYC).", "Our DFT code, r²SCAN DFPT Γ-point phonons, permittivity and Born charges with their ground state (4 atoms, 432 k-points, further k-points of its own for the field's response): 28 s on 4 vCPUs (AMD EPYC).", "pydefect, finite-size charge corrections, 11 runs: 2 s each on 4 vCPUs (Intel Xeon), summing to 22 s.", "Its runs, timed or not, include those on the perfect crystal, and the semilocal search for the defect's structures."]}}